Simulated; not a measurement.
{"formula": "BaP10", "space_group": "Cmc2_1", "property": "point defect", "of": {"defect": "P vacancy", "site": ["P", "4a", 0, 0.4471, 0.9404]}, "method": {"name": "DD-RSH-CAM supercell at one k-point, with the atoms held where r²SCAN left them after a search in PBEsol, and corrected for its size", "program": "VASP 6.6.1, with our DFT code for the band gap and the permittivities, and pydefect 0.10.1 for the correction", "known_error": "This sort of defect wasn't checked systematically, but donors' levels deeper than 0.1 eV were 0.4 eV from measured ones on average, and anion vacancies' 0.2 eV."}, "notes": ["Only the nearest neighbours are listed, so longer bonds may be left out.", "The remaining notes are on the crystal's structure and ground state.", "The gap in r²SCAN is typically 20 to 30% too narrow, by our tests."], "caution": "Some of these results are doubtful; see the notes after them.", "values": {"host_band_gap_eV": 2.04, "stable_charges": [1, -1], "further_charges_may_be_stable": true, "transition_levels": [{"charges": "+1/-1", "above_valence_band_eV": 1.31, "below_conduction_band_eV": 0.73}]}, "structure": {"cell": {"a": 6.485, "b": 12.864, "c": 12.119}, "sites": [["Ba", "4a", 0, 0.1868, 0], ["P", "4a", 0, 0.0682, 0.4482], ["P", "4a", 0, 0.0907, 0.726], ["P", "4a", 0, 0.1879, 0.5779], ["P", "4a", 0, 0.3901, 0.4005], ["P", "4a", 0, 0.4087, 0.2234], ["P", "4a", 0, 0.4471, 0.9404], ["P", "8b", 0.2453, 0.3746, 0.8409], ["P", "8b", 0.2496, 0.0228, 0.1906]], "relaxed_in": "r²SCAN", "starting_structure": "a calculated one from the Materials Project"}, "ground_state": {"method": "r²SCAN", "program": "our DFT code", "energy_above_hull_meV_per_atom": 0, "magnetic_order": "none"}, "notes_on_the_results": {"notes": ["Charges from +3 to −1 were calculated, in a supercell of 66 atoms whose images lie 11.7 Å apart. There, at one mean-value k-point, away from Γ, VASP relaxed 17 defect structures with PBEsol, and then, with r²SCAN, the best at each charge that the defect held. A relaxation stops, often at its first step in the second functional, once it is predicted to gain under 4 meV more in the first or 8 meV in the second, and that gain is counted. One that runs out of steps may have up to 50 meV left. The size correction (after Kumagai and Oba) uses a static permittivity of 10.1 to 14.3 by axis. Of three sites it is on the one that is lowest at a charge of +1, by 0.27 and 2.32 eV in PBEsol. Its other charges were started only there, and on another site its levels may differ. Of the eight sites that P has, only three were calculated.", "VASP then ran DD-RSH-CAM on three of the defect's structures and on the perfect cell, with the atoms held. Those are the states that were stable in r²SCAN or might become so, and the hybrid hasn't tested any other charge. The valence-band top is the perfect cell's highest level, moved by r²SCAN's step from its k-point to the true top, and the gap of 2.0 eV is DD-RSH-CAM's by our DFT code. DD-RSH-CAM's share of exact exchange falls from 100% at short range to 12% at long range, which is the inverse of the crystal's electronic permittivity, and is half way between at 0.4 Å.", "As the Fermi level rises through the gap, the defect's charge seems to go from +1 to −1. (+1/−1) lies 1.31 eV above the valence-band top and 0.73 eV below the conduction-band bottom. It takes more than one electron at once (negative U), and there the charge 0 lies 0.30 eV higher.", "Counting from the valence-band top, the study from r²SCAN's energies, in HSE06's gap of 1.9 eV, has (+1/−1) at 1.22 eV. That puts (+1/−1) 0.73 eV below HSE06's conduction-band bottom.", "At a charge of +1, one P atom nearby moves 1.3 Å, to lie between two empty sites, and then has 3 P at 2.23 to 2.31 Å. At a charge of −1, its 3 nearest P (at first 2.15 to 2.20 Å away) move by up to 0.7 Å outwards and 0.6 Å inwards, and two P have formed a bond of 2.23 Å.", "The study in r²SCAN has these doubts, which the hybrid hasn't tested. A separate search, for the crystal's doping limits, found this defect lower, with a formation energy at the valence-band top of 2.10 eV at a charge of −1, though perhaps on another site. So a stable charge or a level may be missing or wrong here."]}, "run_times": {"this_property": ["Our DFT code, r²SCAN DFPT permittivity and Born charges with their ground state (22 atoms, 48 k-points, further k-points of its own for the field's response): 2.0 min on 16 vCPUs (AMD EPYC).", "Our DFT code, RPA@r²SCAN dielectric matrix at one q-point with its ground state (22 atoms, 3 k-points, 2,109 empty bands, 100 eV screening cutoff): 4.4 min on 16 vCPUs (AMD EPYC).", "Our DFT code, DD-RSH-CAM single point (22 atoms, 75 k-points): 4.1 min on 32 vCPUs (AMD EPYC).", "Our DFT code, DD-RSH-CAM's screened stand-in single point with band energies (22 atoms, 75 k-points, bands at 5 k-points): 6.5 min on 32 vCPUs (AMD EPYC).", "Our DFT code, r²SCAN single point (22 atoms, 24 k-points): 17 s on 4 vCPUs (Intel Xeon 6975P-C).", "Our DFT code, HSE06 single point with band energies (22 atoms, 75 k-points, bands at 5 k-points): 7.6 min on 32 vCPUs (Intel Xeon).", "Our DFT code, r²SCAN single point with band energies (22 atoms, 75 k-points, bands at 4 k-points): 14 s on 4 vCPUs (AMD EPYC 9R45).", "Our DFT code, r²SCAN DFPT Γ-point phonons, permittivity and Born charges with their ground state (22 atoms, 48 k-points, further k-points of its own for the field's response): 2.4 min on 16 vCPUs (AMD EPYC).", "pydefect, finite-size charge corrections, 18 runs: 2 to 4 s each on 4 vCPUs, summing to 50 s.", "Its runs, timed or not, include those on the perfect crystal, and the semilocal search for the defect's structures."]}}